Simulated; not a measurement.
{"formula": "Sr2Cu2Ga3", "space_group": "C2/m", "property": "optical response and colour of a metal", "method": {"name": "r²SCAN", "program": "dft", "known_error": "In our tests on 21 metals, its reflectance near 633 nm missed the measured one by 4 percentage points in the median, but by 19 to 28 in copper, TiN and AuAl₂, and in an earlier test by 38 in VN."}, "notes": ["The spectrum is that of independent particles, without local fields or spin–orbit coupling. The free electrons' damping isn't calculated, but taken as 0.1 eV. The transitions between bands are smeared by 0.1 eV, and their lifetimes, which would smooth peaks and dips, are left out.", "A reflectance is a flat surface's at normal incidence, and the colour is that of its mirror reflection in daylight. They and ε are means over polarisations. The film is free-standing and has that mean ε, and the sunlight is AM1.5G. The sphere is far smaller than the wavelength, and a value for a range is a mean over photon energy.", "r²SCAN puts the filled d bands of Cu too high, so any transitions from them begin too low, in a true metal by some tenths of an eV.", "The lowest plasmon is taken as the first energy at which ε₁ rises through zero with an ε₂ under 2, or under 5 if that zero is sharp. The strongest peak of energy loss can lie far higher. Over 8 eV ε₁ often grazes zero, so the plasmon can be many eV wide, and another zero could have counted. Its energy hasn't been tested against measurement."], "structure": {"cell": {"a": 11.642, "b": 4.204, "c": 6.768, "beta": 100.74}, "sites": [["Sr", "4i", 0.323, 0, 0.2752], ["Cu", "4i", 0.4254, 0, 0.8252], ["Ga", "2a", 0, 0, 0], ["Ga", "4i", 0.0675, 0, 0.3732]], "relaxed_in": "r²SCAN", "starting_structure": "a calculated one from the Alexandria database"}, "values": {"unscreened_plasma_energy_of_free_electrons_eV": 3.96, "least_unscreened_plasma_energy_over_polarisations_eV": 1.98, "polarisation_of_plasmon_and_onset": "in the direction in which the crystal conducts best", "lowest_plasmon_eV": 11.61, "interband_onset_eV": null, "reflectance_percent": {"450 nm": 43, "550 nm": 57, "633 nm": 61, "650 nm": 61}, "permittivity_at_633_nm": {"ε1": -5.8, "ε2": 13}, "interband_ε2": {"0.5 eV": 50, "0.75 eV": 43, "1 eV": 35, "1.25 eV": 24, "1.5 eV": 16, "2 eV": 12, "3 eV": 6.5, "5 eV": 4.7}, "plasmonic_quality_−ε1/ε2_at_633_nm": 0.46, "colour_CIELAB": {"L*": 80, "a*": -1, "b*": 14, "C*": 14}, "sunlight_absorbed_by_an_opaque_piece_percent": 41, "daylight_through_a_10_nm_film_percent": 39, "width_of_hyperbolic_range_eV": 0.0, "absorption_of_a_small_sphere_in_water_um2_per_um3": {"400 to 700 nm": 28, "700 to 1350 nm": 5.1}, "mean_interband_ε2_from_800_to_2500_nm": 33}, "ground_state": {"method": "r²SCAN", "program": "dft", "energy_above_hull_meV_per_atom": 87, "magnetic_order": "none"}, "notes_on_the_results": {"notes": ["The free electrons' plasma energy is 3.96 eV (4.8 along b, 4.5 nearly perpendicular to the ab plane and 2.0 at 5° from a). The plasmon is given for light polarised in the direction in which the crystal conducts best. That polarisation's ε₁ first rises through zero at 3.16 eV, but with an ε₂ of 7.2 that is too damped to count as a plasmon. The lowest zero that is sharp, or has little loss, is the plasmon at 11.61 eV.", "Up to 8 eV, the mean ε₂ of the transitions between bands has a local peak of 8.3 at 4.0 eV. For light polarised in the direction in which the crystal conducts best, the ε₂ of the transitions between bands is already over 1 at 0.3 eV, the lowest energy that is looked at, so no onset is given. A clear window, in which it stays under 1 just above the plasmon, is looked for only where the plasmon lies under 5 eV.", "At 633 nm, by axis, ε is −12 + 11i nearly perpendicular to the ab plane, −8.9 + 10i along b and 3.6 + 16i at 5° from a. Depending on the polarisation, the reflectance runs from 47 to 71%, a contrast of 24 points.", "The absorption of a small sphere of it in water has no strong, clear peak between 0.5 and 5 eV, but rises to 103 μm² per μm³ by 5 eV. The sphere's plasmon needs ε₁ near −3.5 and a small ε₂.", "From 2.59 eV to 4.63 eV, ε₁ is negative for one polarisation and positive for another, and that is the widest of several such stretches. But to count as hyperbolic it has to be larger in size than ε₂ in both, and no such range is 0.05 eV wide. Within that stretch it comes nearest at 2.97 eV, where ε is −2.3 + 6.5i along c and 2.5 + 6.8i perpendicular to the bc plane."]}, "run_times": {"this_property": ["r²SCAN single point with independent-particle optics (7 atoms, 360 k-points, 180-point k-mesh for the optics, 106 bands, k·p interpolation between the k-points): 3.0 min on 4 vCPUs (Intel Xeon)."]}}